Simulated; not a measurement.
{"formula": "SrRhCu2Ga4", "space_group": "R-3m", "property": "optical response and colour of a metal", "method": {"name": "r²SCAN", "program": "dft", "known_error": "In our tests on 21 metals, its reflectance near 633 nm missed the measured one by 4 percentage points in the median, but by 19 to 28 in copper, TiN and AuAl₂, and in an earlier test by 38 in VN."}, "notes": ["The spectrum is that of independent particles, without local fields or spin–orbit coupling. The free electrons' damping isn't calculated, but taken as 0.1 eV. The transitions between bands are smeared by 0.1 eV, and their lifetimes, which would smooth peaks and dips, are left out.", "A reflectance is a flat surface's at normal incidence, and the colour is that of its mirror reflection in daylight. They and ε are means over polarisations. The film is free-standing and has that mean ε, and the sunlight is AM1.5G. The sphere is far smaller than the wavelength, and a value for a range is a mean over photon energy.", "r²SCAN puts the filled d bands of Cu too high, so any transitions from them begin too low, in a true metal by some tenths of an eV.", "The lowest plasmon is taken as the first energy at which ε₁ rises through zero with an ε₂ under 2, or under 5 if that zero is sharp. The strongest peak of energy loss can lie far higher. Over 8 eV ε₁ often grazes zero, so the plasmon can be many eV wide, and another zero could have counted. Its energy hasn't been tested against measurement."], "structure": {"cell": {"a": 4.147, "c": 28.623}, "sites": [["Sr", "3a", 0, 0, 0], ["Rh", "3b", 0, 0, 0.5], ["Cu", "6c", 0, 0, 0.2274], ["Ga", "6c", 0, 0, 0.132], ["Ga", "6c", 0, 0, 0.4084]], "relaxed_in": "r²SCAN", "starting_structure": "a calculated one from the Alexandria database"}, "values": {"unscreened_plasma_energy_of_free_electrons_eV": 5.05, "least_unscreened_plasma_energy_over_polarisations_eV": 1.07, "polarisation_of_plasmon_and_onset": "across c", "lowest_plasmon_eV": 13.36, "interband_onset_eV": null, "reflectance_percent": {"450 nm": 41, "550 nm": 54, "633 nm": 62, "650 nm": 62}, "permittivity_at_633_nm": {"ε1": -3.5, "ε2": 14}, "interband_ε2": {"0.5 eV": 39, "0.75 eV": 30, "1 eV": 21, "1.25 eV": 15, "1.5 eV": 21, "2 eV": 13, "3 eV": 10, "5 eV": 9.0}, "plasmonic_quality_−ε1/ε2_at_633_nm": 0.26, "colour_CIELAB": {"L*": 78, "a*": 5, "b*": 14, "C*": 15}, "sunlight_absorbed_by_an_opaque_piece_percent": 40, "daylight_through_a_10_nm_film_percent": 37, "width_of_hyperbolic_range_eV": 0.55, "absorption_of_a_small_sphere_in_water_um2_per_um3": {"400 to 700 nm": 22, "700 to 1350 nm": 4.6}, "mean_interband_ε2_from_800_to_2500_nm": 24}, "ground_state": {"method": "r²SCAN", "program": "dft", "energy_above_hull_meV_per_atom": 83, "magnetic_order": "none"}, "notes_on_the_results": {"notes": ["The free electrons' plasma energy is 5.05 eV (6.1 across c and 1.1 along c). The plasmon is given for light polarised across c, where the crystal conducts best. That polarisation's ε₁ first rises through zero at 2.67 eV, but with an ε₂ of 8.2 that is too damped to count as a plasmon. The lowest zero that is sharp, or has little loss, is the plasmon at 13.36 eV.", "Up to 8 eV, the mean ε₂ of the transitions between bands has a local peak of 21 at 1.5 eV. For light polarised across c, the ε₂ of the transitions between bands is already over 1 at 0.3 eV, the lowest energy that is looked at, so no onset is given. A clear window, in which it stays under 1 just above the plasmon, is looked for only where the plasmon lies under 5 eV.", "At 633 nm, by axis, ε is −10 + 11i across c and 10 + 20i along c. Depending on the polarisation, it reflects 68% across c and 48% along c, a contrast of 20 points.", "The absorption of a small sphere of it in water has no strong, clear peak between 0.5 and 5 eV, but rises to 58 μm² per μm³ by 5 eV. The sphere's plasmon needs ε₁ near −3.5 and a small ε₂.", "From 0.3 eV, the lowest energy that is looked at, to 0.85 eV the crystal is hyperbolic: ε₁ is negative for one polarisation and positive for another, and in both larger in size than ε₂. The loss matters least at 0.30 eV, where ε is −314 + 197i across c and 21 + 10i along c. Its upper end is set by the positive ε₁, and just beyond it ε is 25 + 26i along c. The next widest such range is from 1.04 to 1.29 eV."]}, "run_times": {"this_property": ["r²SCAN single point with independent-particle optics (8 atoms, 512 k-points, 113 bands, k·p interpolation between the k-points): 47 s on 4 vCPUs (AMD EPYC)."]}}